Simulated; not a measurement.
{"formula": "BiVO4", "space_group": "Cmcm", "property": "relaxed structure and formation energy", "method": {"name": "r²SCAN", "program": "dft", "known_error": "On oxides and halides in our tests, it missed measured formation enthalpies by 0.07 eV per atom and volumes by 1% on average. Its competing phases and elements may have used any of our builds. Put on one zero, their energies agreed within 0.13 meV per atom in nine of ten, but about one magnetic run in fifty ended in another state."}, "notes": ["A learned potential took the relaxation's first steps, and DFT finished it. No distortion of lower symmetry was looked for, except any that an order of spins or orbitals brings, so the crystal may be unstable against one.", "The values with spin–orbit coupling rest on a further run, with no atom moved. All the others leave it out. In our tests on four compounds of Pb, formation energies lay 0.12 eV per atom below measured enthalpies on average without the coupling, and 0.03 below with it.", "The hull is built from a list of measured and predicted phases of these elements, in the same method. Most of those were relaxed by a learned potential and then loosely by DFT, which in a few left the potential's cell as it was.", "In our tests the cohesive energies of 22 transition metals missed by 0.4 eV per atom on average, and a compound carries its elements' errors in proportion.", "Without spin–orbit coupling, which lowers free atoms of Tl, Pb, Bi and Po, the cohesive energy is too high.", "A label such as O1 counts that element's sites, in the structure's order.", "The formation energy is relative to rhombohedral Bi, bcc V and O₂ molecules.", "With spin–orbit coupling a gap in r²SCAN is usually too narrow, so it needn't be nearer the real one than the gap without."], "structure": {"cell": {"a": 5.887, "b": 8.804, "c": 7.422}, "sites": [["Bi", "4a", 0, 0, 0], ["V", "4c", 0, 0.3647, 0.25], ["O", "8f", 0, 0.2579, 0.0636], ["O", "8g", 0.2492, 0.4749, 0.25]], "relaxed_in": "r²SCAN", "before_relaxation": {"source": "a calculated one from the Alexandria database", "space_group": "Cmcm", "cell": {"a": 5.976, "b": 9.074, "c": 7.447}, "sites": [["Bi", "4a", 0, 0, 0], ["V", "4c", 0, 0.3591, 0.25], ["O", "8f", 0, 0.252, 0.062], ["O", "8g", 0.25, 0.469, 0.25]]}}, "values": {"formation_energy_eV_per_atom": -2.061, "energy_above_hull_meV_per_atom": 55, "cohesive_energy_eV_per_atom": 5.11, "band_gap_eV": 2.36, "gap_is_direct": false, "least_direct_gap_eV": 2.5, "density_g_per_cm3": 5.59, "volume_Å3_per_atom": 16.03, "magnetic_order": "none", "formation_energy_with_spin_orbit_eV_per_atom": -1.97, "band_gap_with_spin_orbit_eV": 2.15, "least_direct_gap_with_spin_orbit_eV": 2.18, "dimensions_of_bonding": 3, "is_polar": false, "nearest_neighbours_Å": {"V–O": 1.67, "Bi–O": 2.32}, "neighbours": {"Bi": "6 O (2 at 2.32 and 4 at 2.38 Å) [BiO₆ octahedron, angles 77 to 103°]", "V": "4 O (2 at 1.67 and 2 at 1.76 Å) [VO₄ tetrahedron]", "O1": "1 V at 1.67 Å and 1 Bi at 2.32 Å (V–O–Bi 136°)", "O2": "1 V at 1.76 Å and 2 Bi at 2.38 Å"}, "shortest_distances_of_other_pairs_Å": {"Bi–V": 3.68, "Bi–Bi": 3.71}, "lowest_mixture_of_other_formulas": [{"formula": "Bi4V2O11", "space_group": "P2_1/c", "share_of_atoms": 0.708, "formation_energy_eV_per_atom": -1.881, "structure_is_from": "the Materials Project"}, {"formula": "V2O5", "space_group": "P4/n", "share_of_atoms": 0.292, "formation_energy_eV_per_atom": -2.478, "structure_is_from": "our own calculations"}], "energy_above_that_mixture_meV_per_atom": -6}, "measured": ["Measured on BiVO4 (pucherite, Pbcn): density 6.69 g/cm³.", "Measured on BiVO4 (pucherite, Pbcn): density 6.57 g/cm³.", "Measured on VBiO4 (Pbcn): volume 13.51 Å³/atom (diffraction).", "Measured on VBiO4 (Pbcn): volume 13.44 Å³/atom (diffraction)."], "notes_on_the_results": {"notes": ["Through its 6 O, Bi shares edges with 2 Bi, and corners with 6 V. Through its 4 O, V shares corners with 6 Bi.", "The crystal lies 55 meV per atom above another structure of this formula, one from the Materials Project in space group I4_1/a. That structure has a formation energy of −2.116 eV per atom and 12.7 Å³ per atom, and is listed with 12 atoms in its primitive cell. On its own mesh of k-points, that structure's gap is 2.5 eV in r²SCAN. The Materials Project or the COD lists a sample in that space group.", "The V₂O₅ in the mixture lies 12 meV per atom below a measured form, which is in space group Pmmn (COD 2020756).", "No moments survive from a start with parallel spins.", "The band gap is indirect, from Γ to the zone-boundary point k = (0, 1, 0). The least direct gap lies at Γ. Here k is in the reciprocal axes of the conventional cell.", "Without spin–orbit coupling, a wide gap in r²SCAN of an oxide of Bi is typically within about 10% of the measured edge of absorption."]}, "run_times": {"relaxation_and_ground_state": ["The learned potential PET-OMat, first guess at the structure, which DFT may not use (12 atoms): 7 s on 4 vCPUs (Intel Xeon).", "r²SCAN single point, 3 runs (12 atoms): from 6 s (45 k-points) to 12 s (48 k-points, spin-polarised) on 4 vCPUs (AMD EPYC), summing to 29 s.", "r²SCAN relaxation (12 atoms, 48 k-points, 7 steps): 13 s on 4 vCPUs (AMD EPYC).", "r²SCAN single point with band energies, 2 runs (12 atoms, 48 k-points): 7 s (bands at 8 k-points) and 12 s (bands at 78 k-points) on 4 vCPUs (AMD EPYC).", "r²SCAN+SOC single point with band energies, 2 runs (12 atoms, 45 k-points): 10 s (bands at 11 k-points) and 13 s (with a search for the band edges over many further k-points) on 16 vCPUs (AMD EPYC).", "Together these used 11 vCPU-minutes."]}}